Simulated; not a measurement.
{"formula": "Ga2SiS", "space_group": "I-42d", "property": "point defect", "of": {"defect": "S vacancy"}, "method": {"name": "HSE06 supercell at one k-point, with the atoms held where r²SCAN left them after a search in PBEsol, and corrected for its size", "program": "VASP 6.6.1, with our DFT code for the band gap and the permittivities, and pydefect 0.10.1 for the correction", "known_error": "Seven anion vacancies' levels were 0.5 eV from measured ones on average."}, "notes": ["Charges from +2 to −2 were calculated, in a supercell of 48 atoms whose images lie 10.4 Å apart. There, at one mean-value k-point, away from Γ, VASP relaxed 13 defect structures with PBEsol, and then, with r²SCAN, the best at each charge that the defect held. A relaxation stops, often at its first step in the second functional, once it is predicted to gain under 4 meV more in the first or 8 meV in the second, and that gain is counted. One that runs out of steps may have up to 50 meV left. The size correction (after Kumagai and Oba) uses a static permittivity of 13.5 to 14.8 by axis.", "The remaining notes are on the crystal's structure and ground state.", "The gap in r²SCAN is typically 20 to 30% too narrow, by our tests."], "caution": "Some of these results are doubtful; see the notes after them.", "structure": {"cell": {"a": 5.536, "c": 11.236}, "sites": [["Ga", "8d", 0.2392, 0.25, 0.125], ["Si", "4a", 0, 0, 0], ["S", "4b", 0, 0, 0.5]], "relaxed_in": "r²SCAN", "starting_structure": "a calculated one from the Alexandria database"}, "values": {"host_band_gap_eV": 2.12, "stable_charges": [2, 0, -2], "further_charges_may_be_stable": true, "transition_levels": [{"charges": "+2/0", "above_valence_band_eV": 0.63, "below_conduction_band_eV": 1.48}, {"charges": "0/-2", "above_valence_band_eV": 1.3, "below_conduction_band_eV": 0.81}]}, "ground_state": {"method": "r²SCAN", "program": "our DFT code", "energy_above_hull_meV_per_atom": 51, "magnetic_order": "none"}, "notes_on_the_results": {"notes": ["VASP then ran HSE06 on five of the defect's structures and on the perfect cell, with the atoms held. Those are the states that were stable in r²SCAN or might become so, and the hybrid hasn't tested any other charge. The valence-band top is the perfect cell's highest level, moved by r²SCAN's step from its k-point to the true top, and the gap of 2.1 eV is HSE06's by our DFT code.", "As the Fermi level rises through the gap, the defect's charge goes from +2 to 0, then −2. (+2/0) lies 0.63 eV above the valence-band top and 1.48 eV below the conduction-band bottom. It takes more than one electron at once (negative U), and there the charge +1 lies 0.22 eV higher. (0/−2) lies 1.30 eV above the valence-band top and 0.81 eV below the conduction-band bottom. It takes more than one electron at once (negative U), and there the charge −1 lies 0.18 eV higher.", "Counting from the valence-band top, the study from r²SCAN's energies, in the same gap, has (+2/0) at 0.58 eV; (0/−2) at 1.27 eV.", "At a charge of +2, its 4 nearest Ga (at first 2.44 Å away) move about 0.4 Å outwards. At a charge of 0, its 4 nearest Ga (at first 2.44 Å away) move by up to 0.3 Å outwards and 0.6 Å inwards. At a charge of −2, its 4 nearest Ga (at first 2.44 Å away) move about 0.45 Å inwards.", "The study in r²SCAN has these doubts, which the hybrid hasn't tested. With the Fermi level at the conduction-band bottom, Si on S's site and a distant vacancy of Si together cost 1.7 eV less, so there this vacancy may turn into such a pair."]}, "run_times": {"this_property": ["Our DFT code, r²SCAN single point (8 atoms, 75 k-points): 6 s on 4 vCPUs (AMD EPYC).", "Our DFT code, HSE06 single point with band energies (8 atoms, 75 k-points, bands at 2 k-points): 42 s on 16 vCPUs (AMD EPYC).", "Our DFT code, r²SCAN single point with band energies (8 atoms, 147 k-points, bands at 4 k-points): 6 s on 4 vCPUs (Intel Xeon 6975P-C).", "Our DFT code, r²SCAN DFPT Γ-point phonons, permittivity and Born charges with their ground state (8 atoms, 5×5×5 k-mesh, 9×9×9 k-mesh for the density and further k-points of its own for the field's response): 46 s on 16 vCPUs (AMD EPYC).", "pydefect, finite-size charge corrections, 18 runs: 2 s each on 4 vCPUs, summing to 36 s.", "Its runs, timed or not, include those on the perfect crystal, and the semilocal search for the defect's structures."]}}